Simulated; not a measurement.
{"formula": "ScNbO4", "space_group": "P2/c", "property": "point defect", "of": {"defect": "O vacancy", "site": ["O", "4g", 0.2815, 0.3937, 0.0621]}, "method": {"name": "HSE06 supercell at one k-point, with the atoms relaxed from where r²SCAN left them after a search in PBEsol, and corrected for its size, with r²SCAN's changes of energy in a larger supercell of 240 atoms", "program": "VASP 6.6.1, with our DFT code for the band gap and the permittivities, and pydefect 0.10.1 for the correction", "known_error": "Seven anion vacancies' levels were 0.5 eV from measured ones on average; those tests had no larger supercell and no relaxation in the hybrid."}, "notes": ["An element's sites are numbered in the order in which the structure lists them.", "The remaining notes are on the crystal's structure and ground state.", "In a wide-gap oxide of Ti, V, Nb, Ta, Mo or W, the gap in r²SCAN is typically 0 to 15% below the measured edge of absorption, by our tests."], "caution": "Some of these results are doubtful; see the notes after them.", "structure": {"cell": {"a": 4.821, "b": 5.689, "c": 5.093, "beta": 91.08}, "sites": [["Sc", "2e", 0, 0.1824, 0.25], ["Nb", "2f", 0.5, 0.6838, 0.25], ["O", "4g", 0.236, 0.1144, 0.5928], ["O", "4g", 0.2815, 0.3937, 0.0621]], "relaxed_in": "r²SCAN", "starting_structure": "a calculated one from the Materials Project"}, "values": {"host_band_gap_eV": 5.21, "stable_charges": [2, 1, 0], "further_charges_may_be_stable": true, "transition_levels": [{"charges": "+2/+1", "above_valence_band_eV": 3.7, "below_conduction_band_eV": 1.51}, {"charges": "+1/0", "above_valence_band_eV": 3.92, "below_conduction_band_eV": 1.29}], "capture_of_a_carrier": {"charge_before": 1, "captures": "hole", "zero_phonon_line_eV": 3.7, "relaxation_energy_eV": 1.13, "mean_phonon_energy_meV": 64, "huang_rhys_factor": 17.7, "classical_barrier_to_nonradiative_capture_eV": 1.46, "emission_peak_if_radiative_eV": 2.57, "emission_width_at_300_K_eV": 0.69}}, "ground_state": {"method": "r²SCAN", "program": "our DFT code", "energy_above_hull_meV_per_atom": 0, "magnetic_order": "none"}, "notes_on_the_results": {"notes": ["Charges from +2 to 0 were calculated, in a supercell of 96 atoms whose images lie 11.2 Å apart. There, at one mean-value k-point, away from Γ, VASP relaxed 18 defect structures with PBEsol, and then, with r²SCAN, the best at each charge that the defect held. A relaxation stops, often at its first step in the second functional, once it is predicted to gain under 4 meV more in the first or 8 meV in the second, and that gain is counted. One that runs out of steps may have up to 50 meV left. The size correction (after Kumagai and Oba) uses a static permittivity of 19 to 32 by axis. Each of two sites of O had its own search through the charges. The numbers here are for the site O2, on which the defect costs least in r²SCAN, to within 0.1 eV, in mid-gap.", "VASP then relaxed the perfect cell and three of the defect's structures in HSE06, on the same lattice. The perfect cell's atoms moved by up to 0.02 Å, which gained 0.12 eV, and the defect's structures were given the same moves beforehand. The valence-band top is the perfect cell's highest level, moved by r²SCAN's step from its k-point to the true top. The gap of 5.21 eV is HSE06's by our DFT code on r²SCAN's structure, plus the 0.08 eV by which relaxing widened it at the cell's k-point.", "With r²SCAN, VASP also relaxed the states that are stable or nearly so in a larger supercell, of 240 atoms whose images lie 15.4 Å apart, and corrected them likewise. That changed their energies by −0.08 eV at +2, −0.02 eV at +1 and −0.01 eV at 0. HSE06 wasn't run in that cell, and its energies at those charges are given the same changes.", "As the Fermi level rises through the gap, the defect's charge goes from +2 to +1, then 0. (+2/+1) lies 3.70 eV above the valence-band top and 1.51 eV below the conduction-band bottom. (+1/0) lies 3.92 eV above the valence-band top and 1.29 eV below the conduction-band bottom.", "Counting from the valence-band top, the study from r²SCAN's energies, in HSE06's gap of 5.13 eV on r²SCAN's structure, has (+2/+1) at 3.57 eV; (+1/0) at 3.85 eV.", "At a charge of +2, its 2 nearest Nb (at first 1.96 to 2.16 Å away) move about 0.25 Å outwards, and its nearest Sc (at first 2.07 Å away) moves about 0.3 Å outwards. At a charge of +1, with one unpaired electron and 67% of the atoms' spin on one Nb, its 2 nearest Nb (at first 1.96 to 2.16 Å away) move about 0.15 Å outwards, and its nearest Sc (at first 2.07 Å away) moves about 0.2 Å outwards. At a charge of 0, its 2 nearest Nb (at first 1.96 to 2.16 Å away) move by under 0.05 Å on average, and its nearest Sc (at first 2.07 Å away) moves about 0.05 Å outwards.", "The defect's own relaxation in HSE06 gained 0.01 eV at +2, 0.02 eV at +1 and 0.01 eV at 0.", "At a charge of +1 the defect can capture a hole from the valence-band top, which frees 3.70 eV. The atoms then move, by 2.7 amu^½ Å in mass-weighted distance, and give 1.13 eV to phonons, so the emission peaks at 2.57 eV. Of that relaxation, 0.33 eV is the correction for the cell's size, mostly for the ions' polarisation beyond it. The motion and its forces are only those within the cell. By the forces that set off that motion, the phonons' mean energy is 64 meV, and so the Huang–Rhys factor is 18. That makes the band 0.63 eV wide at half its height in the cold, and 0.69 eV at 300 K. The two states' parabolas cross 1.5 eV up, which is the classical barrier to capture without light. Any error in HSE06's gap passes into these energies. Stiff modes rule the phonons' mean energy, so the Huang–Rhys factor is a lower bound. In our one test, HSE06 put the emission of C in GaN 0.6 eV too low.", "No run was made at a negative charge, since the search stops where PBEsol shows no level of the defect's own for more electrons, so such a state isn't ruled out.", "The levels on the other site are only for information, and are from r²SCAN's energies in the first supercell, counted from HSE06's valence-band top. On O1 it costs 0.16 eV more in mid-gap, and has (+2/+1) at 3.74 eV; (+1/0) at 4.14 eV; (0/−1) at 4.47 eV. Another site is within 0.1 eV of the cheapest somewhere in the gap, and its donor and acceptor levels may differ from the reported site's by over 0.25 eV, so the real crystal may have both sites' levels.", "The charge +1 is stable by only 0.11 eV, which is within this method's error, so it may not be stable at all. In such a compound of Nb, HSE06's gap may be too wide as well as too narrow, and the levels' depths err with it."]}, "run_times": {"this_property": ["Our DFT code, r²SCAN single point (12 atoms, 72 k-points): 7 s on 4 vCPUs (AMD EPYC).", "Our DFT code, HSE06 single point with band energies (12 atoms, 40 k-points, bands at 12 k-points): 70 s on 16 vCPUs (AMD EPYC).", "Our DFT code, r²SCAN single point with band energies (12 atoms, 144 k-points, bands at 4 k-points): 11 s on 4 vCPUs (AMD EPYC).", "Our DFT code, r²SCAN DFPT Γ-point phonons, permittivity and Born charges with their ground state (12 atoms, 72 k-points, further k-points of its own for the field's response): 17 s on 16 vCPUs (AMD EPYC).", "pydefect, finite-size charge corrections, 25 runs: 1 to 3 s each on 4 vCPUs, summing to 55 s.", "Its runs, timed or not, include those on the perfect crystal, and the semilocal search for the defect's structures."]}}